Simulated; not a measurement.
{"formula": "TaAlB4", "space_group": "P6/mmm", "property": "Bader charges", "method": {"name": "r²SCAN, with Bader's analysis of the density", "program": "our DFT code", "known_error": "In our tests on over 100 crystals, our DFT code's and VASP's mean charges of an element differed by 0.01 e in the median, and by about 0.3 e at most, in perchlorates, where our DFT code's match a calculation with all the electrons."}, "notes": ["A Bader charge is not an oxidation state: in a salt it's usually smaller, and in an alloy it also counts how the atoms share the space.", "Our own script averages the atoms' charges, and gives any maximum of the density on a bond between two like atoms of a non-metal or metalloid to those atoms.", "Electrons between the atoms, as in an electride, count as an atom's unless the density has a maximum there.", "The values leave out spin–orbit coupling."], "values": {"mean_charges_e": {"Ta": 1.41, "Al": 2.35, "B": -0.94}, "mean_basin_volumes_Å3": {"Ta": 11.9, "Al": 4.2, "B": 9.2}}, "structure": {"cell": {"a": 2.991, "c": 6.818}, "sites": [["Ta", "1a", 0, 0, 0], ["Al", "1b", 0, 0, 0.5], ["B", "4h", "1/3", "2/3", 0.2606]], "relaxed_in": "r²SCAN", "starting_structure": "a calculated one, made by putting other elements into a structure from the Materials Project or the Crystallography Open Database and relaxing it with the learned potential PET-OMat"}, "ground_state": {"method": "r²SCAN", "program": "our DFT code", "energy_above_hull_meV_per_atom": 46, "magnetic_order": "none"}, "run_times": {"this_property": ["Our DFT code, r²SCAN single point with Bader charges (6 atoms, 2,312 k-points): 12 s on 4 vCPUs (AMD EPYC)."]}}